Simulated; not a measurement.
{"formula": "Ti2Au2In", "space_group": "P4/mbm", "property": "magnetic moments under pressure", "method": {"name": "r²SCAN, from cells of slightly less and more volume with the shape and atoms relaxed, at 0 K", "program": "dft", "known_error": "In our tests of r²SCAN on three strongly magnetic metals, the net moment's fall with pressure was within 12% of the measured one in two of them, but three times too small in YFe₂, and in 29 crystals whose d ln m/d ln V was 1 or more, another meta-GGA found no magnetic order in half, and typically differed by a factor of two in the rest."}, "notes": ["The values leave out spin–orbit coupling.", "The remaining notes are on the crystal's structure and ground state.", "r²SCAN can give a metal moments that are too large, or that the real one lacks, and can choose the wrong order."], "values": {"log_moment_slope_with_log_volume": 2.05, "hydrostatic_bulk_modulus_GPa": 129}, "structure": {"cell": {"a": 7.55, "c": 3.22}, "sites": [["Ti", "4g", 0.1664, 0.6664, 0], ["Au", "4h", 0.3697, 0.8697, 0.5], ["In", "2b", 0, 0, 0.5]], "relaxed_in": "r²SCAN", "starting_structure": "a calculated one from the Alexandria database"}, "ground_state": {"method": "r²SCAN", "program": "dft", "energy_above_hull_meV_per_atom": 41, "magnetic_order": "antiferromagnetic"}, "notes_on_the_results": {"notes": ["With 2% less and more volume (steps of 0.02 in ln V), and the shape and atoms relaxed, in the same magnetic order, the pressure changes by +2.70 and −2.44 GPa, which is a bulk modulus of 129 GPa. Each 1% of volume changes a by 0.32% and c by 0.37%.", "The integral of the spin density's size, which is 0.36 μB per atom, changes by −3.94% when squeezed and by +4.27% when stretched, so d ln m/d ln V is 2.05."]}, "run_times": {"this_property": ["r²SCAN relaxation in a fixed cell, 5 runs (10 atoms, 500 k-points, spin-polarised): from 30 s (1 step) to 91 s (4 steps) on 16 vCPUs (Intel Xeon), summing to 5.0 min."]}}